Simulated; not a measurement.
{"film": "amorphous SiOₓ with x = 1.5", "guest": "Sr", "method": "Plane-wave PAW DFT in our DFT code, at Γ, in fixed periodic cells with one added atom of the guest. Many starts were proposed by a learned potential, and r²SCAN found every structure here, with a cutoff of 330 eV, coarse grids and a held total spin. Energies are single points at those structures, with a free spin and the program's search for lower electronic states, in r²SCAN, r²SCAN+rVV10 and PBEsol at 570 eV, and in HSE06 and DD-PBE0 at 510 eV. (The cutoffs are smooth, and the program's warnings quote their upper ends, 10% higher.) Another method may prefer another site, spin or path than r²SCAN's. DD-PBE0 is PBE0 with 1/ε∞ of exact exchange, here 0.39. A full shell with a wide gap was tested for a magnetic state only in r²SCAN. There is no spin–orbit coupling, and no thermal or zero-point term. A cell's highest filled and lowest empty Kohn–Sham levels are given where they lie at the guest, shifted for its images, which can put them outside the gap.", "cells": "The film is modelled by 5 periodic cells, with no surface, which were chosen from 12 for a low energy and a wide gap. Each was built from chosen groups, with no dangling bond, by Wooten, Winer and Weaire's bond switching on our own rough springs, at a chosen 2.2 g/cm³, so its chemistry is assumed, and a deposited film has more defects. The learned potential PET-MAD-S 1.6 then relaxed each, with or without a brief anneal, and kept whichever of 60 or more local disturbances lowered it, and r²SCAN+rVV10 relaxed it to zero stress. This record uses 2 of them.", "check_against_measurements": "We found no measured energy of solution or charge level to check these against. Ten ions' bonds in silica, two silicate glasses and As₂Se₃ were a mean of 3.7% from those in X-ray absorption, and mostly too long, which missed our mark of 3%. The measured ions have compensating charges nearby, which these lack, and six are in a glass of another composition.", "known_errors": "Cells scatter by a median 0.14 eV, and in 10 trials another seed's first search moved the stablest energy by a mean of 0.15 eV (each about 6% of a typical one), and at worst by 0.65 eV. In cells four times as large, 9 energies at charge +1 moved by a mean of 0.02 eV (about 1%), 16 at +2 by 0.10 eV (2%), and 10 at higher charges by 0.25 eV (5%), and at worst by 0.53 eV. About a tenth of charged sites have a potential that is centred away from the guest, and can be further off. VASP's r²SCAN, at the same structures, differed from 21 energies of solution by a mean of 0.04 eV (1.5%). A search twice as hard found a site over 0.1 eV lower for 16 of 81 charges, and ended that much higher for 3. Real films have rarer and deeper sites, and other defects, than a few small cells do, and their density may differ.", "film_alone": {"atoms_in_a_cell": {"Si": 44, "O": 66}, "density_g_per_cm3": 2.22, "r²SCAN_permittivity_at_Γ_as_a_median_of_three_cells": {"static": 4.45, "optical": 2.58}, "gap_at_Γ_eV": {"r²SCAN": 3.25, "r²SCAN+rVV10": 3.2, "PBEsol": 2.83, "HSE06": 4.02, "DD-PBE0": 5.84}}, "definitions": "An energy of solution is that of moving one atom from its own crystal (fcc Sr, relaxed in each semilocal method on a dense mesh), or from the vacuum, to the lowest site found in a cell. Any electrons go to or from the middle of that method's gap. A real contact sets another Fermi level, and each eV higher adds the charge × 1 eV, so a negative energy needn't mean that the metal dissolves. A charge is the whole cell's, and needn't be the guest's oxidation state. Its images are corrected by Kumagai and Oba's scheme. Charges from 0 to +2 were tried. A learned potential relaxed over 100 starts in a cell, in its voids and its bonds, and at each charge r²SCAN relaxed the lowest few and some others. The guest replaces no atom, so a slow reaction with the film could end lower. A charge has values only if r²SCAN leaves no loose electron, hole or spin in the film in at least half of the cells, though the film's own bonds may take up or give a pair of electrons. A level under 0 or over the gap lies in a band. Two of the film's atoms count as bonded up to 0.33 Å over their covalent radii's sum, unless both are Si, Ge, B or P and they share two or more N, O or C neighbours. A bond is listed as broken or made only if their distance also changes by over 0.5 Å, and a metal's contacts with metals, Si or Ge aren't listed.", "stablest_charge_at_mid-gap": {"r²SCAN": "+2", "r²SCAN+rVV10": "+2", "PBEsol": "+2", "HSE06": "+2", "DD-PBE0": "+2"}, "its_mean_energy_of_solution_eV": {"from_its_crystal": {"r²SCAN": -1.03, "r²SCAN+rVV10": -1.26, "PBEsol": -0.9}, "from_the_free_atom": {"r²SCAN": -2.86, "r²SCAN+rVV10": -3.24, "PBEsol": -2.71, "HSE06": -2.44, "DD-PBE0": -2.64}}, "mean_charge_levels_over_the_valence_edge_eV": {"r²SCAN": {"+2/0": 1.82}, "r²SCAN+rVV10": {"+2/0": 1.81}, "PBEsol": {"+2/0": 1.55}, "HSE06": {"+2/0": 2.31}, "DD-PBE0": {"+2/0": 3.34}}, "methods_agree_on": {"the_stablest_charge": true, "the_sign_from_its_crystal": true, "the_sign_from_the_free_atom": true}, "by_charge": {"0": {"mean_from_its_crystal_eV": {"r²SCAN": -0.63, "r²SCAN+rVV10": -0.83, "PBEsol": -0.62}, "mean_from_the_free_atom_eV": {"r²SCAN": -2.46, "r²SCAN+rVV10": -2.81, "PBEsol": -2.43, "HSE06": -1.85, "DD-PBE0": -1.8}, "r²SCAN_lowest_sites": {"cell 1": {"from_its_crystal_eV": -0.57, "film's_bonds_changed": {"broken": {"Si–O": 1}}, "neighbours_Å": "O 2.25, O 2.43, O 2.54, O 2.73, O 2.74, O 3.16", "cell's_moment_μB": 0, "highest_filled_level": {"over_the_film's_valence_edge_eV": 0.95, "share_on_the_guest": 0.01}, "atoms_within_3.6_Å_of_the_guest_xyz": "O 1.23 1.37 1.28; O -2.04 1.25 -0.42; O -1.91 -0.22 1.65; O -0.62 -0.86 -2.52; O 1.78 -1.04 -1.81; O 2.86 -1.25 0.49; Si -2.90 1.15 1.14; Si 0.89 -0.72 -3.16; Si 1.75 1.19 2.75; Si 3.23 -0.99 -1.08; O -1.94 2.28 1.91"}, "cell 2": {"from_its_crystal_eV": -0.69, "film's_bonds_changed": {"broken": {"Si–O": 1}}, "neighbours_Å": "O 2.27, O 2.66, O 2.71, O 2.74, O 2.78, O 2.84, O 3.10, Si 3.15", "cell's_moment_μB": 0, "highest_filled_level": {"over_the_film's_valence_edge_eV": 0.82, "share_on_the_guest": 0.05}, "atoms_within_3.6_Å_of_the_guest_xyz": "O 1.81 -0.99 0.94; O 0.84 -1.30 -2.16; O 1.77 1.07 -1.75; O -2.45 1.17 -0.36; O -2.26 -1.28 -0.98; O 1.80 2.12 0.60; O 0.06 2.84 -1.26; Si 1.62 2.49 -0.96; Si -0.94 -2.67 1.37; Si -3.24 -0.25 -0.18; Si 2.13 -0.52 2.41; Si 1.55 -0.04 -2.94; Si -1.67 -2.86 -0.75; Si 0.44 -2.91 -1.91"}}}, "+2": {"mean_from_its_crystal_eV": {"r²SCAN": -1.03, "r²SCAN+rVV10": -1.26, "PBEsol": -0.9}, "mean_from_the_free_atom_eV": {"r²SCAN": -2.86, "r²SCAN+rVV10": -3.24, "PBEsol": -2.71, "HSE06": -2.44, "DD-PBE0": -2.64}, "r²SCAN_lowest_sites": {"cell 1": {"from_its_crystal_eV": -1.22, "charge_correction_in_that_eV": 1.5, "film's_bonds_changed": "none", "neighbours_Å": "O 2.54, O 2.62, O 2.81, O 2.84, O 2.88, O 2.96, O 3.14", "cell's_moment_μB": 0, "atoms_within_3.6_Å_of_the_guest_xyz": "O -1.22 -1.28 -1.82; O 1.19 1.65 -1.65; O 2.60 -0.26 -1.01; O -0.75 2.71 -0.36; O 1.57 -2.40 -0.29; O -0.37 -2.62 1.32; O -2.84 0.59 -1.21; O 0.91 -1.03 2.93; Si 2.98 -1.55 -0.09; O -1.62 -0.93 2.83; Si -2.87 -0.96 -1.67; Si 0.28 3.05 -1.63; Si -0.40 -2.00 2.83; Si 2.62 0.96 -2.10; O 3.00 -1.04 1.47"}, "cell 2": {"from_its_crystal_eV": -0.84, "charge_correction_in_that_eV": 1.46, "film's_bonds_changed": "none", "neighbours_Å": "O 2.62, O 2.65, O 2.68, O 2.79, O 2.82, O 2.82, O 3.00, O 3.05", "cell's_moment_μB": 0, "atoms_within_3.6_Å_of_the_guest_xyz": "O -0.73 1.67 -1.88; O -1.20 -0.78 -2.23; O 0.05 -2.32 1.35; O -1.96 -1.97 -0.19; O -1.10 2.56 0.37; O -2.01 0.63 1.88; O 1.94 -1.08 -2.01; O 2.59 1.08 1.18; Si -1.13 0.64 -3.09; Si -1.56 -2.75 1.21; O 2.35 -2.54 0.14; Si -2.28 -1.94 -1.79; Si -1.01 3.13 -1.18; Si -2.07 2.29 1.67; Si 3.11 -1.53 -0.91"}}}}, "charges_with_no_value": {"+1": "In r²SCAN an electron lies in the film, away from the guest, in most or all of the cells."}, "run_times": ["the guest's starting places, by geometry alone, 2 runs: 10 to 14 s each on 4 vCPUs (AMD EPYC 9755).", "relaxations with a learned potential, and not DFT, 12 runs (111 atoms): 4 to 19 s each on one shared H100.", "relaxations at each charge, in r²SCAN at the searches' cutoff, in our DFT code, 2 runs (111 atoms): 52 to 53 s each on one H100.", "single points in r²SCAN, then r²SCAN+rVV10, then PBEsol, with the search for lower states, in our DFT code, 6 runs (110 to 111 atoms): 56 to 121 s each on 8 vCPUs (AMD EPYC, AMD EPYC 9755).", "single points in HSE06, then DD-PBE0, with the search for lower states, in our DFT code, 2 runs (110 atoms): 13 to 14 s each on one H200.", "single points in HSE06, then DD-PBE0, with the search for lower states, in our DFT code, 4 runs (111 atoms): 14 to 45 s each on one H100.", "relaxations of the film with the guest taken out, in r²SCAN at the searches' cutoff, in our DFT code, 2 runs (110 atoms): 187 to 273 s each on 4 vCPUs (AMD EPYC 9755).", "the free atom in r²SCAN, in our DFT code (1 atoms): 42 s on 8 vCPUs (AMD EPYC).", "the free atom in r²SCAN+rVV10, in our DFT code (1 atoms): 44 s on 8 vCPUs (AMD EPYC).", "the free atom in PBEsol, in our DFT code (1 atoms): 8 s on 8 vCPUs (AMD EPYC).", "the free atom in HSE06, in our DFT code (1 atoms): 36 s on 8 vCPUs (AMD EPYC).", "the free atom in DD-PBE0, in our DFT code (1 atoms): 54 s on 8 vCPUs (AMD EPYC 9755).", "the guest's own crystal, relaxed in r²SCAN, in our DFT code (1 atoms): 41 s on 8 vCPUs (AMD EPYC).", "the guest's own crystal, relaxed in r²SCAN+rVV10, in our DFT code (1 atoms): 44 s on 8 vCPUs (AMD EPYC).", "the guest's own crystal, relaxed in PBEsol, in our DFT code (1 atoms): 12 s on 8 vCPUs (AMD EPYC)."]}